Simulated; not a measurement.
{"series": "Ions by the loss of NEt2 from MH(NEt2), in the gas", "what_changes": "the central atom, M", "about": "These values are gathered from the members' own records, and the series may have further members that aren't given here. A pair of members is compared in the methods that have both. The methods disagree on it if two put it in opposite orders, each by more than any stated margin, and it's otherwise too close to tell if one is within that margin. Signs are counted likewise. A percentage is null where the mean size is within the margin. Agreement between methods doesn't show that they're right.", "quantities": [{"quantity": "the threshold at 0 K of dissociative attachment, with the electron on what is lost, in eV", "methods_and_checks": ["A threshold is the least energy that an electron has to bring for the parts at rest, with no barrier or resonance calculated, and a negative one means that the step gives out energy. Single points in PySCF, in a triple-zeta basis with diffuse functions (quadruple zeta for CCSD(T)), on ωB97X-D3(BJ) structures, with a shared spin–orbit shift and, unless the value is vertical, zero-point energy. A member may never have been made. Each ion has the lowest form that any start reached. Other isomers weren't searched for, and may lie lower. Thresholds of attachment aren't checked against measurements."], "members": [{"member": "e⁻ + MgH(NEt2) → MgH + NEt2⁻", "ωB97M-V": 2.43, "PBE0-D3(BJ)": 2.27, "r²SCAN-D4": 2.19, "B2GP-PLYP-D3(BJ)": 2.4, "CCSD(T)": 2.43}, {"member": "e⁻ + ZnH(NEt2) → ZnH + NEt2⁻", "ωB97M-V": 2.38, "PBE0-D3(BJ)": 2.31, "r²SCAN-D4": 2.27, "B2GP-PLYP-D3(BJ)": 2.44, "CCSD(T)": 2.61}, {"member": "e⁻ + BH(NEt2) → BH + NEt2⁻", "ωB97M-V": 3.85, "PBE0-D3(BJ)": 4.26, "r²SCAN-D4": 4.28, "B2GP-PLYP-D3(BJ)": 4.03, "CCSD(T)": 3.77}, {"member": "e⁻ + AlH(NEt2) → AlH + NEt2⁻", "ωB97M-V": 1.58, "PBE0-D3(BJ)": 1.89, "r²SCAN-D4": 1.97, "B2GP-PLYP-D3(BJ)": 1.83, "CCSD(T)": 1.72}, {"member": "e⁻ + InH(NEt2) → InH + NEt2⁻", "ωB97M-V": 0.37, "PBE0-D3(BJ)": 0.45, "r²SCAN-D4": 0.48, "B2GP-PLYP-D3(BJ)": 0.45, "CCSD(T)": 0.37}, {"member": "e⁻ + SiH(NEt2) → SiH + NEt2⁻", "ωB97M-V": 3.39, "PBE0-D3(BJ)": 3.31, "r²SCAN-D4": 3.2, "B2GP-PLYP-D3(BJ)": 3.37, "CCSD(T)": 3.35}, {"member": "e⁻ + SH(NEt2) → SH + NEt2⁻", "ωB97M-V": 1.85, "PBE0-D3(BJ)": 1.83, "r²SCAN-D4": 1.64, "B2GP-PLYP-D3(BJ)": 1.76, "CCSD(T)": 1.77}, {"member": "e⁻ + SeH(NEt2) → SeH + NEt2⁻", "ωB97M-V": 1.29, "PBE0-D3(BJ)": 1.35, "r²SCAN-D4": 1.19, "B2GP-PLYP-D3(BJ)": 1.31, "CCSD(T)": 1.3}, {"member": "e⁻ + TeH(NEt2) → TeH + NEt2⁻", "ωB97M-V": 0.92, "PBE0-D3(BJ)": 0.98, "r²SCAN-D4": 0.8, "B2GP-PLYP-D3(BJ)": 0.98, "CCSD(T)": 0.94}], "agreement": {"margin": 0.05, "all methods": {"on_each_member's_sign": {"agree": 9, "disagree": 0}, "on_each_pair's_order": {"agree": 34, "disagree": 1, "too_close_to_tell": 1}}, "PBE0-D3(BJ) against ωB97M-V": {"on_each_member's_sign": {"agree": 9, "disagree": 0}, "on_each_pair's_order": {"agree": 34, "disagree": 1, "too_close_to_tell": 1}, "mean_difference": 0.0656, "mean_absolute_difference_as_percent_of_the_mean_size": 6.9, "mean_absolute_difference_in_changes_between_members_as_percent_of_their_mean_size": 15.7}, "r²SCAN-D4 against ωB97M-V": {"on_each_member's_sign": {"agree": 9, "disagree": 0}, "on_each_pair's_order": {"agree": 34, "disagree": 1, "too_close_to_tell": 1}, "mean_difference": -0.00444, "mean_absolute_difference_as_percent_of_the_mean_size": 10.5, "mean_absolute_difference_in_changes_between_members_as_percent_of_their_mean_size": 20.9}, "B2GP-PLYP-D3(BJ) against ωB97M-V": {"on_each_member's_sign": {"agree": 9, "disagree": 0}, "on_each_pair's_order": {"agree": 34, "disagree": 1, "too_close_to_tell": 1}, "mean_difference": 0.0567, "mean_absolute_difference_as_percent_of_the_mean_size": 4.4, "mean_absolute_difference_in_changes_between_members_as_percent_of_their_mean_size": 9.1}, "CCSD(T) against ωB97M-V": {"on_each_member's_sign": {"agree": 9, "disagree": 0}, "on_each_pair's_order": {"agree": 34, "disagree": 0, "too_close_to_tell": 2}, "mean_difference": 0.0222, "mean_absolute_difference_as_percent_of_the_mean_size": 3.3, "mean_absolute_difference_in_changes_between_members_as_percent_of_their_mean_size": 8.3}}}, {"quantity": "the threshold at 0 K of dissociative ionisation, in eV", "methods_and_checks": ["A threshold is the least energy that an electron has to bring for the parts at rest, with no barrier or resonance calculated, and a negative one means that the step gives out energy. Single points in PySCF, in a triple-zeta basis with diffuse functions (quadruple zeta for CCSD(T)), on ωB97X-D3(BJ) structures, with a shared spin–orbit shift and, unless the value is vertical, zero-point energy. A member may never have been made. Each ion has the lowest form that any start reached. Other isomers weren't searched for, and may lie lower. The check that follows covers only the members that are marked as within it. On 16 measured thresholds of dissociative ionisation (of halomethanes, three hydrides and three carbonyls), ωB97M-V is off by a mean of 0.25 eV (2.1%), which passes the limit of 3% that was set beforehand, as do its trends."], "members": [{"member": "e⁻ + MgH(NEt2) → MgH⁺ + NEt2 + 2 e⁻", "ωB97M-V": 9.94, "PBE0-D3(BJ)": 9.92, "r²SCAN-D4": 9.88, "B2GP-PLYP-D3(BJ)": 10.04, "CCSD(T)": 10.09}, {"member": "e⁻ + ZnH(NEt2) → ZnH⁺ + NEt2 + 2 e⁻", "ωB97M-V": 10.86, "PBE0-D3(BJ)": 10.82, "r²SCAN-D4": 10.98, "B2GP-PLYP-D3(BJ)": 10.98, "CCSD(T)": 11.15}, {"member": "e⁻ + BH(NEt2) → BH⁺ + NEt2 + 2 e⁻", "ωB97M-V": 14.26, "PBE0-D3(BJ)": 14.36, "r²SCAN-D4": 14.24, "B2GP-PLYP-D3(BJ)": 14.22, "CCSD(T)": 14.28}, {"member": "e⁻ + AlH(NEt2) → AlH⁺ + NEt2 + 2 e⁻", "ωB97M-V": 10.44, "PBE0-D3(BJ)": 10.6, "r²SCAN-D4": 10.58, "B2GP-PLYP-D3(BJ)": 10.61, "CCSD(T)": 10.74}, {"member": "e⁻ + InH(NEt2) → InH⁺ + NEt2 + 2 e⁻", "ωB97M-V": 9.06, "PBE0-D3(BJ)": 8.96, "r²SCAN-D4": 8.96, "B2GP-PLYP-D3(BJ)": 9.07, "CCSD(T)": 9.14}, {"member": "e⁻ + SiH(NEt2) → SiH⁺ + NEt2 + 2 e⁻", "ωB97M-V": 11.78, "PBE0-D3(BJ)": 11.97, "r²SCAN-D4": 12.01, "B2GP-PLYP-D3(BJ)": 11.9, "CCSD(T)": 12.0}, {"member": "e⁻ + SH(NEt2) → SH⁺ + NEt2 + 2 e⁻", "ωB97M-V": 12.89, "PBE0-D3(BJ)": 12.77, "r²SCAN-D4": 12.61, "B2GP-PLYP-D3(BJ)": 12.72, "CCSD(T)": 12.85}, {"member": "e⁻ + SeH(NEt2) → SeH⁺ + NEt2 + 2 e⁻", "ωB97M-V": 11.72, "PBE0-D3(BJ)": 11.71, "r²SCAN-D4": 11.61, "B2GP-PLYP-D3(BJ)": 11.71, "CCSD(T)": 11.78}, {"member": "e⁻ + TeH(NEt2) → TeH⁺ + NEt2 + 2 e⁻", "ωB97M-V": 10.65, "PBE0-D3(BJ)": 10.62, "r²SCAN-D4": 10.46, "B2GP-PLYP-D3(BJ)": 10.63, "CCSD(T)": 10.67}], "agreement": {"margin": 0.05, "all methods": {"on_each_member's_sign": {"agree": 9, "disagree": 0}, "on_each_pair's_order": {"agree": 35, "disagree": 1}}, "PBE0-D3(BJ) against ωB97M-V": {"on_each_member's_sign": {"agree": 9, "disagree": 0}, "on_each_pair's_order": {"agree": 35, "disagree": 0, "too_close_to_tell": 1}, "mean_difference": 0.0144, "mean_absolute_difference_as_percent_of_the_mean_size": 0.8, "mean_absolute_difference_in_changes_between_members_as_percent_of_their_mean_size": 6.9}, "r²SCAN-D4 against ωB97M-V": {"on_each_member's_sign": {"agree": 9, "disagree": 0}, "on_each_pair's_order": {"agree": 35, "disagree": 1}, "mean_difference": -0.03, "mean_absolute_difference_as_percent_of_the_mean_size": 1.2, "mean_absolute_difference_in_changes_between_members_as_percent_of_their_mean_size": 10.7}, "B2GP-PLYP-D3(BJ) against ωB97M-V": {"on_each_member's_sign": {"agree": 9, "disagree": 0}, "on_each_pair's_order": {"agree": 35, "disagree": 0, "too_close_to_tell": 1}, "mean_difference": 0.0311, "mean_absolute_difference_as_percent_of_the_mean_size": 0.7, "mean_absolute_difference_in_changes_between_members_as_percent_of_their_mean_size": 6.7}, "CCSD(T) against ωB97M-V": {"on_each_member's_sign": {"agree": 9, "disagree": 0}, "on_each_pair's_order": {"agree": 35, "disagree": 1}, "mean_difference": 0.122, "mean_absolute_difference_as_percent_of_the_mean_size": 1.2, "mean_absolute_difference_in_changes_between_members_as_percent_of_their_mean_size": 8.0}}}, {"quantity": "the threshold at 0 K of dissociative attachment, with the electron on what remains, in eV", "methods_and_checks": ["A threshold is the least energy that an electron has to bring for the parts at rest, with no barrier or resonance calculated, and a negative one means that the step gives out energy. Single points in PySCF, in a triple-zeta basis with diffuse functions (quadruple zeta for CCSD(T)), on ωB97X-D3(BJ) structures, with a shared spin–orbit shift and, unless the value is vertical, zero-point energy. A member may never have been made. Each ion has the lowest form that any start reached. Other isomers weren't searched for, and may lie lower. Thresholds of attachment aren't checked against measurements."], "members": [{"member": "e⁻ + MgH(NEt2) → MgH⁻ + NEt2", "ωB97M-V": 2.25, "PBE0-D3(BJ)": 2.07, "r²SCAN-D4": 2.07, "B2GP-PLYP-D3(BJ)": 2.36, "CCSD(T)": 2.3}, {"member": "e⁻ + ZnH(NEt2) → ZnH⁻ + NEt2", "ωB97M-V": 2.22, "PBE0-D3(BJ)": 2.13, "r²SCAN-D4": 2.13, "B2GP-PLYP-D3(BJ)": 2.38, "CCSD(T)": 2.49}, {"member": "e⁻ + BH(NEt2) → BH⁻ + NEt2", "ωB97M-V": 4.38, "PBE0-D3(BJ)": 4.45, "r²SCAN-D4": 4.36, "B2GP-PLYP-D3(BJ)": 4.55, "CCSD(T)": 4.4}, {"member": "e⁻ + AlH(NEt2) → AlH⁻ + NEt2", "ωB97M-V": 2.19, "PBE0-D3(BJ)": 2.14, "r²SCAN-D4": 2.15, "B2GP-PLYP-D3(BJ)": 2.38, "CCSD(T)": 2.25}, {"member": "e⁻ + InH(NEt2) → InH⁻ + NEt2", "ωB97M-V": 0.77, "PBE0-D3(BJ)": 0.66, "r²SCAN-D4": 0.63, "B2GP-PLYP-D3(BJ)": 0.88, "CCSD(T)": 0.81}, {"member": "e⁻ + SiH(NEt2) → SiH⁻ + NEt2", "ωB97M-V": 2.92, "PBE0-D3(BJ)": 2.54, "r²SCAN-D4": 2.34, "B2GP-PLYP-D3(BJ)": 2.89, "CCSD(T)": 2.84}, {"member": "e⁻ + SH(NEt2) → SH⁻ + NEt2", "ωB97M-V": 0.24, "PBE0-D3(BJ)": 0.22, "r²SCAN-D4": 0.03, "B2GP-PLYP-D3(BJ)": 0.25, "CCSD(T)": 0.25}, {"member": "e⁻ + SeH(NEt2) → SeH⁻ + NEt2", "ωB97M-V": -0.13, "PBE0-D3(BJ)": -0.16, "r²SCAN-D4": -0.33, "B2GP-PLYP-D3(BJ)": -0.08, "CCSD(T)": -0.09}, {"member": "e⁻ + TeH(NEt2) → TeH⁻ + NEt2", "ωB97M-V": -0.39, "PBE0-D3(BJ)": -0.42, "r²SCAN-D4": -0.59, "B2GP-PLYP-D3(BJ)": -0.29, "CCSD(T)": -0.33}], "agreement": {"margin": 0.05, "all methods": {"on_each_member's_sign": {"agree": 8, "disagree": 0, "too_close_to_tell": 1}, "on_each_pair's_order": {"agree": 33, "disagree": 1, "too_close_to_tell": 2}}, "PBE0-D3(BJ) against ωB97M-V": {"on_each_member's_sign": {"agree": 9, "disagree": 0}, "on_each_pair's_order": {"agree": 33, "disagree": 1, "too_close_to_tell": 2}, "mean_difference": -0.0911, "mean_absolute_difference_as_percent_of_the_mean_size": 6.2, "mean_absolute_difference_in_changes_between_members_as_percent_of_their_mean_size": 7.4}, "r²SCAN-D4 against ωB97M-V": {"on_each_member's_sign": {"agree": 8, "disagree": 0, "too_close_to_tell": 1}, "on_each_pair's_order": {"agree": 33, "disagree": 1, "too_close_to_tell": 2}, "mean_difference": -0.184, "mean_absolute_difference_as_percent_of_the_mean_size": 10.7, "mean_absolute_difference_in_changes_between_members_as_percent_of_their_mean_size": 9.0}, "B2GP-PLYP-D3(BJ) against ωB97M-V": {"on_each_member's_sign": {"agree": 9, "disagree": 0}, "on_each_pair's_order": {"agree": 33, "disagree": 0, "too_close_to_tell": 3}, "mean_difference": 0.0967, "mean_absolute_difference_as_percent_of_the_mean_size": 6.0, "mean_absolute_difference_in_changes_between_members_as_percent_of_their_mean_size": 4.7}, "CCSD(T) against ωB97M-V": {"on_each_member's_sign": {"agree": 9, "disagree": 0}, "on_each_pair's_order": {"agree": 33, "disagree": 0, "too_close_to_tell": 3}, "mean_difference": 0.0522, "mean_absolute_difference_as_percent_of_the_mean_size": 4.1, "mean_absolute_difference_in_changes_between_members_as_percent_of_their_mean_size": 4.9}}}]}